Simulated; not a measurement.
{"formula": "SrCO3", "space_group": "P2_1/m", "property": "relaxed structure and formation energy", "method": {"name": "r²SCAN", "program": "dft", "known_error": "On oxides and halides in our tests, it missed measured formation enthalpies by 0.07 eV per atom and volumes by 1% on average. Its competing phases and elements may have used any of our builds. Put on one zero, their energies agreed within 0.13 meV per atom in nine of ten, but about one magnetic run in fifty ended in another state."}, "notes": ["A learned potential took the relaxation's first steps, and DFT finished it. No distortion of lower symmetry was looked for, except any that an order of spins or orbitals brings, so the crystal may be unstable against one.", "The hull is built from a list of measured and predicted phases of these elements, in the same method. Most of those were relaxed by a learned potential and then loosely by DFT, which in a few left the potential's cell as it was.", "A label such as O1 counts that element's sites, in the structure's order.", "The gap in r²SCAN is typically 20 to 30% too narrow, by our tests."], "caution": "Some of these results are doubtful; see the notes after them.", "values": {"formation_energy_eV_per_atom": -2.446, "energy_above_hull_meV_per_atom": 18, "cohesive_energy_eV_per_atom": 6.03, "band_gap_eV": 5.24, "gap_is_direct": false, "least_direct_gap_eV": 5.38, "density_g_per_cm3": 3.68, "volume_Å3_per_atom": 13.31, "magnetic_order": "none", "dimensions_of_bonding": 3, "is_polar": false, "nearest_neighbours_Å": {"C–O": 1.29, "Sr–O": 2.51}, "neighbours": {"Sr": "9 O at 2.51 to 2.76 Å", "C": "3 O at 1.29 Å", "O1": "1 C at 1.29 Å and 3 Sr (1 at 2.51 and 2 at 2.76 Å)", "O2": "1 C at 1.29 Å and 3 Sr (1 at 2.55, 1 at 2.64 and 1 at 2.73 Å)"}, "shortest_distances_of_other_pairs_Å": {"Sr–C": 2.98}, "lowest_mixture_of_other_formulas": [{"formula": "CO2", "space_group": "Pa-3", "share_of_atoms": 0.6, "formation_energy_eV_per_atom": -1.365, "structure_is_from": "the Materials Project"}, {"formula": "SrO", "space_group": "Fm-3m", "share_of_atoms": 0.4, "formation_energy_eV_per_atom": -2.976, "structure_is_from": "the Materials Project"}], "energy_above_that_mixture_meV_per_atom": -436}, "measured": ["Measured on SrCO3 (strontianite, Pnma): density 3.7 g/cm³.", "Measured on SrCO3 (strontianite, Pnma): density 3.7 g/cm³ (298 K).", "Measured on SrCO3 (strontianite, Pnma): density 3.72 g/cm³.", "Measured on SrCO3 (strontianite, Pnma): formation enthalpy -2.5262 eV/atom (298 K).", "Measured on SrCO3 (Pnma): formation enthalpy -1235 kJ/mol, or -2.56 eV/atom.", "Measured on SrCO3 (strontianite, Pnma): formation enthalpy -1218.7 kJ/mol, or -2.5262 eV/atom (298 K).", "Measured on SrCO3 (Pnma): volume 12.95 Å³/atom (diffraction)."], "structure": {"cell": {"a": 4.298, "b": 5.081, "c": 6.419, "beta": 108.22}, "sites": [["Sr", "2e", 0.1082, 0.25, 0.2723], ["C", "2e", 0.5013, 0.25, 0.746], ["O", "2e", 0.8029, 0.25, 0.8683], ["O", "4f", 0.3554, 0.0307, 0.6785]], "relaxed_in": "r²SCAN", "before_relaxation": {"source": "a guess, made by putting other elements into another crystal's structure, and relaxing or resizing it with learned potentials", "space_group": "P-1", "cell": {"a": 6.493, "b": 6.723, "c": 6.725, "alpha": 95.31, "beta": 105.38, "gamma": 103.94}, "sites": [["Sr", "2i", 0.0399, 0.3194, 0.2576], ["Sr", "2i", 0.4541, 0.2215, 0.7966], ["C", "2i", 0.0047, 0.7677, 0.243], ["C", "2i", 0.4836, 0.2647, 0.2601], ["O", "2i", 0.0442, 0.0615, 0.7756], ["O", "2i", 0.0867, 0.3566, 0.6487], ["O", "2i", 0.133, 0.708, 0.1475], ["O", "2i", 0.3868, 0.8287, 0.8023], ["O", "2i", 0.3926, 0.38, 0.1399], ["O", "2i", 0.4371, 0.2415, 0.4297]]}}, "notes_on_the_results": {"notes": ["The crystal's relaxation moved far from the starting structure.", "The crystal's relaxation began in space group P-1 with 20 atoms in the primitive cell, and ended within 0.03 Å of the higher symmetry of space group P2_1/m.", "Through its 9 O, Sr shares edges with 8 Sr and 3 C, and corners with 2 Sr and 3 C. Through its 3 O, C shares edges with 3 Sr, and corners with 3 Sr.", "The formation energy is relative to fcc Sr (ferromagnetic in r²SCAN, unlike the real metal; the moments lower that metal by about 8 meV per Sr atom), graphite and O₂ molecules.", "The crystal lies 18 meV per atom above another structure of this formula, a measured one (COD 9008198) in space group Pnma. That structure has a formation energy of −2.464 eV per atom and 12.9 Å³ per atom, and is listed with 20 atoms in its primitive cell. On its own mesh of k-points, that structure's gap is 5.1 eV in r²SCAN.", "No moments survive from a start with parallel spins.", "The band gap is indirect, from the zone-boundary point k = (0.5, 0, 0) to a point near k = (0.33, 0, −0.38). The least direct gap lies at a point near k = (0.32, 0, −0.45). Here k is in the reciprocal axes of the conventional cell."]}, "run_times": {"relaxation_and_ground_state": ["The learned potential PET-MAD, first guess at the structure, which DFT may not use (20 atoms): 15 s on 4 vCPUs (Intel Xeon).", "r²SCAN single point (20 atoms, 36 k-points, spin-polarised): 7 s on 16 vCPUs (AMD EPYC).", "r²SCAN single point, 2 runs (10 atoms): 8 s (72 k-points, spin-polarised) and 14 s (270 k-points) on 4 vCPUs.", "r²SCAN relaxation, 3 runs (20 atoms): from 11 s (36 k-points, 5 steps) to 31 s (180 k-points, 2 steps) on 16 vCPUs, summing to 55 s.", "r²SCAN relaxation (10 atoms, 72 k-points, 2 steps): 6 s on 4 vCPUs (Intel Xeon).", "r²SCAN single point with band energies (10 atoms, 72 k-points, bands at 162 k-points): 6 s on 16 vCPUs (AMD EPYC).", "r²SCAN single point with band energies, 2 runs (10 atoms, 72 k-points): 7 s (bands at 48 k-points) and 8 s (bands at 17 k-points) on 4 vCPUs (AMD EPYC).", "Together these used 22 vCPU-minutes."]}}